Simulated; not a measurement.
{"material": "GaN with Sc on 16.7% of the cation sites, with the dopants in quasi-random arrangement 4, stress-free", "series": ["GaN with 8 Sc on cation sites, in a cell of 48 formula units, stress-free: the dopants' arrangement changes", "GaN with n Sc on cation sites, in a cell of 48 formula units, with the dopants in quasi-random arrangement 4, stress-free: the number n changes"], "method": "Plane-wave PAW DFT in our DFT code, with static nuclei, in a neutral periodic cell of 48 formula units, Ga40Sc8N48. Structures were searched with the learned potential PET-MAD, which also proposed the steps, and relaxed on r²SCAN+rVV10's forces at the k-point (¼, ¼, ¼). Values in r²SCAN, PBEsol and LDA are each relaxed again in that functional, on its own lattice, and HSE06's are single points on the r²SCAN+rVV10 structures. Energies, gaps and charges are taken on four k-points that include Γ, after a search for lower electronic states, which also tries spin in the main method, and in the others if the gap is narrow. A gap is between the last filled and the first empty level there, a defect's included. The smooth cutoff is centred at 570 eV, or 510 eV in HSE06. The cell's size and c/a are free, and it keeps its hexagonal shape. The cations are in one fixed quasi-random arrangement. Coordinations are Hoppe's effective ones, with their weighted bond lengths. The dopants' and vacancies' sites aren't searched again in the reversed state, so it can differ in energy. Uniform reversal is a climbing elastic band on which the columns of atoms along c are held in step. The atoms are otherwise free. A barrier is its top over the starting state. That top wasn't tested for a second unstable direction, so a lower way may lie beside it. The polarisation is half the charge that a reversal moves along c, by Berry phases. Those phases, and the images' and the reversed state's energies, are at (¼, ¼, ¼). The steepest slope is the field along c at which the band's own path would run downhill throughout. Nothing is relaxed in a field, so it only estimates the intrinsic coercive field. Real films switch by nuclei and moving walls, at lower fields. The free path holds no atoms, and its barrier depends on the cell's size. It was searched with PET-MAD, on which its way between the saddles rests. The other methods have only the saddle that is highest in the main one.", "known_errors": ["The checks against measurements give mean differences, for r²SCAN+rVV10 unless another method is named. Our marks were set beforehand. A value's is in brackets, and changes between compositions or stresses have to be within 50% of their size, with 80% going the right way.", "The polarisation, against the remanent one of AlScN, AlBN, AlYN, AlGdN, GaScN and ZnMgO films: 7% off on 15 values (mark 10%); the changes are 37% off; 6 of 6 go the right way. This met our marks.", "The steepest slope of a uniform reversal's energy against its polarisation, in stress-free cells, against alloy films' coercive fields: 4.0 times as large on 9 values (mark 50%). This missed our marks. In clamped AlScN it's 6 times. Films switch by nuclei and moving walls.", "That slope's relative changes, against those of coercive fields: the changes are 39% off; 12 of 14 go the right way. This met our marks.", "Barriers have no measured values. Other dopants weren't checked, nor the effects of vacancies.", "VASP's r²SCAN+rVV10 differs by 1% on 6 barriers (of 228 meV per formula unit on average).", "In undoped crystals, on 24 barriers (of 409 meV per formula unit on average), the differences from the RPA are 3% for r²SCAN+rVV10, 4% for r²SCAN, 8% for PBEsol, 4% for LDA and 2% for HSE06.", "The free path is searched twice, the second time harder, and the lower sound one is kept. ", "Our DFT code warns that the Berry phases' mesh is coarse, but 2×2×4 k-points changed 7 polarisations by 0.2% at most.", "Another quasi-random arrangement of the dopants changed 12 uniform barriers by 4% on average, and 19 meV per formula unit at most."], "starting_state": {"r²SCAN+rVV10": {"a_A": 3.235, "c_A": 5.196, "c_over_a": 1.606, "mean_u": 0.3804, "least_and_most_buckling_of_a_column_A": [0.57, 0.65], "volume_per_cation_site_A3": 23.55, "by_element": {"Ga": {"coordination": 4.0, "bond_A": 1.953, "bader_charge_e": 1.65}, "Sc": {"coordination": 4.0, "bond_A": 2.065, "bader_charge_e": 1.89}, "N": {"coordination": 3.9, "bond_A": 1.967, "bader_charge_e": -1.69}}}, "gap_eV": {"r²SCAN+rVV10": 2.69, "HSE06": 3.53}}, "uniform_reversal": {"by the layered hexagonal structure": {"motion": "Each buckled layer flattens, and buckles the other way.", "barrier_meV_per_formula_unit": {"r²SCAN+rVV10": 334.1, "r²SCAN": 343.2, "PBEsol": 314.4, "LDA": 322.7, "HSE06": 339.9}, "polarisation_uC_per_cm2": {"r²SCAN+rVV10": 126.2, "r²SCAN": 125.8, "PBEsol": 126.2, "LDA": 128.6}, "steepest_slope_as_a_field_there_and_back_MV_per_cm": {"r²SCAN+rVV10": [29.9, 30.0], "r²SCAN": [30.0, 30.2], "PBEsol": [28.4, 28.5], "LDA": [29.3, 29.3]}, "reversed_state's_energy_meV_per_formula_unit": {"r²SCAN+rVV10": -0.9, "r²SCAN": -0.8, "PBEsol": -0.7, "LDA": -0.8}, "r²SCAN+rVV10": {"anions'_mean_travel_against_the_cations_A": 1.242, "effective_charge_of_an_anion_over_that_travel_e": -2.99, "images": {"charge_switched_uC_per_cm2": [0.0, 6.6, 16.5, 32.2, 56.1, 87.9, 126.3, 164.7, 196.5, 220.4, 236.0, 245.9, 252.5], "energy_meV_per_formula_unit": [0.0, 14.1, 55.7, 123.2, 210.8, 295.6, 334.3, 295.4, 210.2, 122.4, 54.8, 13.0, -0.9], "largest_force_left_eV_per_A": 0.03}}, "top": {"r²SCAN+rVV10": {"a_A": 3.376, "c_A": 4.612, "c_over_a": 1.366, "mean_u": 0.5, "least_and_most_buckling_of_a_column_A": [0.0, 0.01], "volume_per_cation_site_A3": 22.76, "by_element": {"Ga": {"coordination": 3.8, "bond_A": 1.966, "bader_charge_e": 1.69}, "Sc": {"coordination": 4.6, "bond_A": 2.113, "bader_charge_e": 1.9}, "N": {"coordination": 3.8, "bond_A": 1.988, "bader_charge_e": -1.73}}}, "gap_eV": {"r²SCAN+rVV10": 2.0, "HSE06": 2.79}}}}, "lowest_free_path_found": {"search": "PET-MAD relaxed 10 paths, towards 1 reversed state. The one that was kept, by its r²SCAN+rVV10 top, began as the route by the layered hexagonal structure, taken by single columns. It has 20 high summits in PET-MAD, of which r²SCAN+rVV10 refined 1.", "barrier_meV_per_formula_unit": {"r²SCAN+rVV10": 99.4, "r²SCAN": 94.2, "PBEsol": 93.4, "LDA": 99.6, "HSE06": 90.9}, "r²SCAN+rVV10": {"barrier_eV_per_cell": 4.77, "barrier_over_the_lowest_uniform_one": 0.3, "columns_at_the_top": {"under a fifth of the way": 10, "on their way": 1, "over four fifths of the way": 13}}, "top": {"r²SCAN+rVV10": {"a_A": 3.25, "c_A": 5.258, "c_over_a": 1.618, "mean_u": 0.517, "least_and_most_buckling_of_a_column_A": [-0.68, 0.69], "volume_per_cation_site_A3": 24.05, "by_element": {"Ga": {"coordination": 3.9, "bond_A": 1.947, "bader_charge_e": 1.66}, "Sc": {"coordination": 4.0, "bond_A": 2.069, "bader_charge_e": 1.9}, "N": {"coordination": 3.9, "bond_A": 1.962, "bader_charge_e": -1.7}}}, "gap_eV": {"r²SCAN+rVV10": 2.4, "HSE06": 3.24}}}, "changes": {"from": "GaN with Sc on 16.7% of the cation sites, stress-free", "the barrier to uniform reversal by the layered hexagonal structure, in meV per formula unit": {"r²SCAN+rVV10": -1.8, "r²SCAN": -2.1, "PBEsol": -0.9, "LDA": -0.8, "HSE06": -2.1, "methods_agree_on_the_sign": "too close to tell"}, "the barrier on the lowest free path found, in meV per formula unit": {"r²SCAN+rVV10": -3.8, "r²SCAN": -3.6, "PBEsol": -2.8, "LDA": -3.0, "HSE06": -3.7, "methods_agree_on_the_sign": "yes"}, "the polarisation that reverses by the layered hexagonal structure, in μC/cm²": {"r²SCAN+rVV10": 0.0, "r²SCAN": 0.1, "PBEsol": 0.1, "LDA": 0.1, "methods_agree_on_the_sign": "too close to tell"}}, "r²SCAN+rVV10_structure_at_the_top_by_the_layered_hexagonal_structure": {"cell_A": [[10.128, 0.0, 0.0], [0.0, 11.695, 0.0], [0.0, 0.0, 9.224]], "fractional_positions": {"Ga": "0.9949 0.9998 0.9664; 0.1554 0.2512 0.9659; 0.0031 0.1656 0.2228; 0.1630 0.4178 0.2201; 0.0020 0.9967 0.4746; 0.9968 0.1655 0.7169; 0.1641 0.4179 0.7194; 0.9950 0.4998 0.9672; 0.1614 0.7514 0.9663; 0.0055 0.6678 0.2210; 0.1633 0.9175 0.2196; 0.0006 0.5037 0.4728; 0.1675 0.7511 0.4737; 0.0000 0.6662 0.7194; 0.1652 0.9161 0.7196; 0.3263 0.1697 0.2154; 0.4956 0.4171 0.2176; 0.3341 0.9976 0.4701; 0.4994 0.2530 0.4691; 0.3322 0.1670 0.7211; 0.5003 0.4192 0.7210; 0.5037 0.7497 0.9726; 0.3268 0.6658 0.2191; 0.3322 0.5035 0.4721; 0.4983 0.7458 0.4681; 0.3336 0.6696 0.7212; 0.5019 0.9150 0.7218; 0.6745 0.9966 0.9749; 0.8365 0.2500 0.9697; 0.8391 0.4167 0.2222; 0.8334 0.2534 0.4705; 0.6675 0.1674 0.7205; 0.8330 0.4169 0.7177; 0.6723 0.5009 0.9692; 0.8365 0.7494 0.9705; 0.8431 0.9148 0.2254; 0.6663 0.4973 0.4703; 0.8376 0.7459 0.4713; 0.6677 0.6661 0.7192; 0.8351 0.9136 0.7188", "Sc": "0.1665 0.2500 0.4728; 0.3276 0.9993 0.9663; 0.4992 0.2523 0.9665; 0.3290 0.5042 0.9673; 0.4986 0.9137 0.2204; 0.6718 0.1703 0.2208; 0.6711 0.9987 0.4744; 0.6705 0.6618 0.2218", "N": "0.0019 0.0018 0.2219; 0.1640 0.2523 0.2234; 0.9900 0.1609 0.4737; 0.1667 0.4262 0.4706; 0.0000 0.9996 0.7191; 0.1639 0.2508 0.7154; 0.9970 0.1639 0.9661; 0.1533 0.4132 0.9688; 0.0002 0.5036 0.2210; 0.1669 0.7519 0.2238; 0.0024 0.6670 0.4737; 0.1687 0.9173 0.4717; 0.9987 0.5004 0.7189; 0.1658 0.7505 0.7162; 0.0005 0.6644 0.9668; 0.1528 0.9127 0.9677; 0.3236 0.0056 0.2146; 0.4884 0.2531 0.2144; 0.3429 0.1611 0.4745; 0.4960 0.4184 0.4715; 0.3346 0.9981 0.7224; 0.5009 0.2510 0.7217; 0.3184 0.1736 0.9625; 0.5089 0.4259 0.9674; 0.3290 0.5006 0.2170; 0.4909 0.7399 0.2190; 0.3329 0.6669 0.4750; 0.4940 0.9099 0.4671; 0.3318 0.5011 0.7222; 0.5026 0.7496 0.7216; 0.3312 0.6797 0.9651; 0.5108 0.9147 0.9747; 0.6800 0.9946 0.2304; 0.8478 0.2553 0.2189; 0.6665 0.1772 0.4663; 0.8362 0.4184 0.4735; 0.6673 0.0005 0.7176; 0.8320 0.2505 0.7213; 0.6754 0.1610 0.9747; 0.8328 0.4160 0.9665; 0.6678 0.4864 0.2256; 0.8462 0.7528 0.2191; 0.6681 0.6657 0.4688; 0.8444 0.9077 0.4780; 0.6669 0.5007 0.7140; 0.8331 0.7476 0.7227; 0.6705 0.6657 0.9722; 0.8350 0.9137 0.9656"}}, "run_times": ["one route's r²SCAN+rVV10 relaxations and elastic bands in our DFT code, with starts and steps from PET-MAD (96 atoms): 1,708 s on 8 vCPUs (Intel Xeon).", "a search for paths with PET-MAD, and its r²SCAN+rVV10 saddles in our DFT code, 2 runs (96 atoms): 1,816 to 4,174 s each on 16 vCPUs (AMD EPYC).", "r²SCAN+rVV10 single points in our DFT code, with a search for lower electronic states and Bader charges (96 atoms): 2,230 s on 8 vCPUs (Intel Xeon).", "the phases, bands and saddle relaxed again in r²SCAN, in our DFT code, with steps from PET-MAD (96 atoms): 575 s on 8 vCPUs (AMD EPYC).", "r²SCAN single points in our DFT code, with a search for lower electronic states (96 atoms): 455 s on 8 vCPUs (Intel Xeon).", "the phases, bands and saddle relaxed again in PBEsol, in our DFT code, with steps from PET-MAD (96 atoms): 806 s on 8 vCPUs (Intel Xeon).", "PBEsol single points in our DFT code, with a search for lower electronic states (96 atoms): 99 s on 8 vCPUs (Intel Xeon).", "the phases, bands and saddle relaxed again in LDA, in our DFT code, with steps from PET-MAD (96 atoms): 928 s on 8 vCPUs (Intel Xeon).", "LDA single points in our DFT code, with a search for lower electronic states (96 atoms): 142 s on 8 vCPUs (Intel Xeon).", "HSE06 single points in our DFT code, with a search for lower electronic states (96 atoms): 3,238 s on 16 vCPUs (Intel Xeon).", "r²SCAN+rVV10 single points in our DFT code, with a search for lower electronic states and Berry phases (96 atoms): 1,094 s on 8 vCPUs (Intel Xeon).", "r²SCAN single points in our DFT code, with a search for lower electronic states and Berry phases (96 atoms): 1,495 s on 8 vCPUs (Intel Xeon).", "PBEsol single points in our DFT code, with a search for lower electronic states and Berry phases (96 atoms): 125 s on 8 vCPUs (Intel Xeon).", "LDA single points in our DFT code, with a search for lower electronic states and Berry phases (96 atoms): 361 s on 8 vCPUs (Intel Xeon)."]}